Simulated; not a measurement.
{"stack_from_the_bottom_up": "Cu(001) | Si-terminated CoSi2(001)", "subject": "The electrical resistance and the adhesion of a clean, sharp join of two conductors, as at the floor of a via in a chip's wiring.", "series": ["Sharp joins of CoSi2 and Cu (what changes is their faces or their orientation, and with those the strains of the match)", "Sharp joins with Cu(001) (what changes is the other conductor, and with it the match of the lattices)", "Sharp joins with Si-terminated CoSi2(001) (what changes is the other conductor, and with it the match of the lattices)"], "method": {"structure": "Plane-wave PAW r²SCAN in our DFT code, at 0 K, with a smooth cutoff centred on 510 eV and no spin–orbit coupling. The slab has 111 atoms and 57 Å², with vacuum beyond it and a dipole correction. Its crystals share one plane lattice, at which each bulk was relaxed along the normal. Each lead's outer planes keep that bulk's spacing, and the upper ones move as one block. The rest was relaxed with 16 k-points in the plane and 0.2 eV of Gaussian smearing, with spin. The candidate forms were ranked without spin, and only the lowest few were tried with it.", "search": "The learned potentials PET-MAD-XS and PET-MAD proposed forms, in 810 relaxations and short anneals. Those varied each crystal's translation and twin, and the number of each lead's atoms at its face (by whole formula units), which come from or go to its bulk. The first, independent searches ended 0.00 and 0.03 J/m² over PET-MAD's lowest, and others went on from their forms, so a lower one may well exist. r²SCAN relaxed 7 forms, and the lowest that kept both leads' crystals whole is given, whose start PET-MAD had put 0.02 J/m² over its own. The faces, their terminations and orientation, and the repeat were chosen, and not searched. The interfaces were kept sharp, so mixing and reaction weren't tried.", "resistance": "Landauer transmission at zero bias between two semi-infinite perfect crystals, from plane-wave PAW DFT in our DFT code, in r²SCAN, PBEsol and LAK (the meta-GGA of Lebeda, Aschebrock and Kümmel), all on one structure. The junction's potential comes from a slab of 204 atoms, with about 15 Å or more of each crystal, k-points that span 38 Å or more, a Gaussian smearing of 0.1 eV and no search for lower electronic states. Each crystal's potential comes from a bulk run of its own. The plane waves fade out smoothly around 510 eV in r²SCAN, 390 eV in PBEsol and 570 eV in LAK. The conductance per area, G, is averaged over the electrons' energies at 300 K, with the atoms at rest, and is summed over 74 inequivalent k-points in r²SCAN, on a fixed mesh of 12×12. With G₁ and G₂ the perfect crystals' ballistic conductances, the specific resistance is 1/G − (1/G₁ + 1/G₂)/2, a formula that takes the arriving electrons' directions to be randomised. 1 fΩ m² is 10⁻¹⁵ Ω m².", "adhesion": "The work of adhesion parts two materials. A bare lead is left with a perfect, pure face, for which any atoms come from or go to its bulk. Each half keeps the stack's plane lattice, and was shaken and relaxed by r²SCAN, with no search for reconstructions. The energies are single points with 30 k-points and 0.15 eV of smearing, extrapolated to none, each with a search for lower electronic states, which tries other magnetic orders in r²SCAN only. PBEsol and RPBE use r²SCAN's structures, scaled evenly to their own mean volume of the two leads."}, "checks_and_errors": {"resistance": "This method missed its lab check. On sharp joins of 27 pairs of elemental metals, the main method differed from the resistances measured in cold, mostly sputtered multilayers by a factor of 1.8 on average, with 16 too high, and several off by over threefold. A magnet counted by a quarter of the sum of its two spins' resistances. Without the 4 pairs that mix most in those samples the mean factor was 1.6. Where two pairs' measurements differ by over 75%, it ordered them rightly 83% of the time. Through a layer of h-BN it was many orders of magnitude under the one measurement, whose transferred sheet may not have been in clean contact. We found no usable measurement for a conducting liner, a residue or a compound's join. As a second code, SIESTA with TBtrans repeated 88 of our smaller junctions in PBEsol, on the same structures and by the same formula. Of those, 53 had a liner or residue, and 81 were drawn at random. It gave no result on 2 more. It hadn't finished 2 more. Our DFT code's whole resistance differed from SIESTA's by a median 1.9%, and by at most 17%.", "adhesion": "Works of adhesion missed our lab check, on 12 similar pairs, nearly all with Cu. Clean cells at 0 K differed from the measurements, most of which were made hot, by 99% of their size on average (10 too high).", "our_tests_of_these_stacks": "In 12 stacks, longer leads with refined k-points moved the resistance by under 4%, but by 9% through graphene. In eight, denser k-points moved the work by under 1%. Relaxing 4 Å more of each lead moved the work by up to 3%, and the resistance by up to 4% in six joins and by 5, 9 and 21% through three crystalline films. In 12 joins drawn at random, a search of twice the effort from another seed found a form over 0.01 J/m² lower once, by 0.02 J/m². Another orientation can change both values far more. ", "limits": "A real join is often rough, mixed or contaminated. A small repeat has no widely spaced misfit dislocations, and fixes the crystals' orientation and strain."}, "layers_in_r²SCAN": {"lower Cu": {"crystal": "fcc", "surface_cells": 9, "principal_strains_in_the_plane_percent": [-0.4, -0.4], "strain_along_the_normal_percent": 0.6}, "upper CoSi2": {"crystal": "fluorite", "surface_cells": 4, "principal_strains_in_the_plane_percent": [0.5, 0.5], "strain_along_the_normal_percent": -0.5, "least_angle_between_its_closest_rows_and_those_of_the_crystal_below_deg": 0}, "atoms_added_to_the_lower_and_the_upper_lead's_perfect_face": [0, 0]}, "resistance": {"by_method": {"r²SCAN": {"specific_resistance_fOhm_m2": 1.64, "conductance_per_fOhm_m2": 0.3642, "perfect_crystal's_ballistic_conductance_per_fOhm_m2": {"lower Cu": 1.11, "upper CoSi2": 0.764}, "percent_of_channels_reflected": {"lower Cu": 67.2, "upper CoSi2": 52.3}, "percent_that_must_reflect_for_want_of_a_channel_at_the_same_wavevector_of_this_cell": {"lower Cu": 31.0, "upper CoSi2": 0.0}, "change_in_the_resistance_on_every_other_k_point_percent": -0.8}, "PBEsol": {"specific_resistance_fOhm_m2": 1.53, "conductance_per_fOhm_m2": 0.3814, "perfect_crystal's_ballistic_conductance_per_fOhm_m2": {"lower Cu": 1.12, "upper CoSi2": 0.773}, "percent_of_channels_reflected": {"lower Cu": 65.8, "upper CoSi2": 50.7}, "percent_that_must_reflect_for_want_of_a_channel_at_the_same_wavevector_of_this_cell": {"lower Cu": 32.0, "upper CoSi2": 1.0}, "change_in_the_resistance_on_every_other_k_point_percent": -0.5}, "LAK": {"specific_resistance_fOhm_m2": 1.72, "conductance_per_fOhm_m2": 0.3538, "perfect_crystal's_ballistic_conductance_per_fOhm_m2": {"lower Cu": 1.11, "upper CoSi2": 0.763}, "percent_of_channels_reflected": {"lower Cu": 68.0, "upper CoSi2": 53.6}, "percent_that_must_reflect_for_want_of_a_channel_at_the_same_wavevector_of_this_cell": {"lower Cu": 32.0, "upper CoSi2": 1.0}, "change_in_the_resistance_on_every_other_k_point_percent": 0.0}}, "range_across_methods_as_percent_of_their_mean": 11.8, "what_it_adds_to_a_via_of_10_by_10_nm_in_r²SCAN_ohm": 16.4, "specific_resistance_if_the_join_scattered_every_electron_at_random_from_r²SCAN's_leads_fOhm_m2": 1.1}, "adhesion": {"lower Cu | upper CoSi2": {"work_of_adhesion_J_m2": {"r²SCAN": 2.46, "PBEsol": 2.75, "RPBE": 1.73}, "work_functions_of_the_parted_faces_in_r²SCAN_eV": {"lower half": 4.54, "upper half": 4.55}}}, "bonds_and_charges_in_r²SCAN": {"lower Cu | upper CoSi2": {"spacing_of_the_two_first_layers_A": 2.01, "their_ranges_of_heights_A": [0.44, 0.16], "pairs_of_the_two_materials": {"Cu-Si": {"shortest_A": 2.29, "within_2.92_A": {"per_nm2": 42.1, "mean_A": 2.59}}, "Cu-Co": {"shortest_A": 3.43}}, "atoms_at_the_interface": {"lower Cu": {"Cu": {"atoms": 9, "mean_bader_charge_e": -0.04, "mean_hirshfeld_moment_muB": 0.0}}, "upper CoSi2": {"Si": {"atoms": 8, "mean_bader_charge_e": 0.28, "mean_hirshfeld_moment_muB": 0.0}}}}, "the leads' deeper relaxed planes": {"lower Cu": {"Cu": {"atoms": 27, "mean_bader_charge_e": 0.0, "mean_hirshfeld_moment_muB": 0.0}}, "upper CoSi2": {"Co": {"atoms": 8, "mean_bader_charge_e": -1.08, "mean_hirshfeld_moment_muB": 0.0}, "Si": {"atoms": 16, "mean_bader_charge_e": 0.57, "mean_hirshfeld_moment_muB": 0.0}}}, "net_bader_charge_e_per_nm2": {"lower Cu": -0.8, "upper CoSi2": 0.8}}, "notes": ["r²SCAN found moments of up to 1.2 μB in the stack and 1.2 μB in the upper half, counting the slab's far faces.", "RPBE found moments of up to 0.2 μB in the upper half, counting the slab's far faces."], "structure": {"about": "The relaxed slab. Its first 27 atoms and its next 16 are perfect crystal, which the lower and the upper lead continue.", "cell_A": [[7.5512, 0.0, 0.0], [0.0, 7.5512, 0.0], [0.0, 0.0, 36.0]], "atoms_A": [["Cu", 1.259, 1.259, 10.099], ["Cu", 1.259, 3.776, 10.099], ["Cu", 1.259, 6.293, 10.099], ["Cu", 3.776, 1.259, 10.099], ["Cu", 3.776, 3.776, 10.099], ["Cu", 3.776, 6.293, 10.099], ["Cu", 6.293, 1.259, 10.099], ["Cu", 6.293, 3.776, 10.099], ["Cu", 6.293, 6.293, 10.099], ["Cu", 0.0, 0.0, 8.299], ["Cu", 0.0, 2.517, 8.299], ["Cu", 0.0, 5.034, 8.299], ["Cu", 2.517, 0.0, 8.299], ["Cu", 2.517, 2.517, 8.299], ["Cu", 2.517, 5.034, 8.299], ["Cu", 5.034, 0.0, 8.299], ["Cu", 5.034, 2.517, 8.299], ["Cu", 5.034, 5.034, 8.299], ["Cu", 6.293, 6.293, 6.5], ["Cu", 6.293, 1.259, 6.5], ["Cu", 6.293, 3.776, 6.5], ["Cu", 1.259, 6.293, 6.5], ["Cu", 1.259, 1.259, 6.5], ["Cu", 1.259, 3.776, 6.5], ["Cu", 3.776, 6.293, 6.5], ["Cu", 3.776, 1.259, 6.5], ["Cu", 3.776, 3.776, 6.5], ["Co", 5.661, 1.893, 25.965], ["Co", 1.886, 1.893, 25.965], ["Co", 5.661, 5.669, 25.965], ["Co", 1.886, 5.669, 25.965], ["Si", 1.886, 3.781, 27.287], ["Si", 5.661, 3.781, 27.287], ["Si", 1.886, 0.005, 27.287], ["Si", 5.661, 0.005, 27.287], ["Si", 3.774, 5.669, 27.287], ["Si", -0.002, 5.669, 27.287], ["Si", 3.774, 1.893, 27.287], ["Si", -0.002, 1.893, 27.287], ["Co", 3.774, 3.781, 28.608], ["Co", -0.002, 3.781, 28.608], ["Co", 3.774, 0.005, 28.608], ["Co", -0.002, 0.005, 28.608], ["Cu", 6.323, 6.325, 17.327], ["Cu", 6.324, 1.228, 17.326], ["Cu", 6.335, 3.776, 17.257], ["Cu", 1.227, 6.324, 17.327], ["Cu", 1.227, 1.228, 17.326], ["Cu", 1.218, 3.776, 17.255], ["Cu", 3.775, 6.332, 17.254], ["Cu", 3.775, 1.216, 17.26], ["Cu", 3.775, 3.777, 17.699], ["Cu", 5.021, 5.02, 15.538], ["Cu", 5.058, 0.001, 15.479], ["Cu", 5.02, 2.531, 15.539], ["Cu", 0.0, 5.06, 15.478], ["Cu", 0.0, 0.0, 15.425], ["Cu", 0.0, 2.493, 15.478], ["Cu", 2.53, 5.021, 15.537], ["Cu", 2.493, 0.0, 15.479], ["Cu", 2.531, 2.53, 15.538], ["Cu", 3.776, 3.776, 13.715], ["Cu", 3.776, 6.287, 13.714], ["Cu", 3.776, 1.264, 13.714], ["Cu", 6.287, 3.776, 13.714], ["Cu", 6.279, 6.281, 13.687], ["Cu", 6.279, 1.271, 13.687], ["Cu", 1.264, 3.776, 13.714], ["Cu", 1.272, 6.28, 13.687], ["Cu", 1.272, 1.271, 13.687], ["Cu", 2.52, 2.52, 11.902], ["Cu", 2.52, 5.031, 11.902], ["Cu", 2.521, 0.0, 11.902], ["Cu", 5.032, 2.52, 11.902], ["Cu", 5.032, 5.031, 11.902], ["Cu", 5.03, 0.0, 11.902], ["Cu", 0.0, 2.522, 11.902], ["Cu", 0.0, 5.029, 11.902], ["Cu", 0.0, 0.0, 11.906], ["Si", -0.002, 5.491, 19.268], ["Si", 3.774, 5.605, 19.428], ["Si", -0.002, 2.069, 19.267], ["Si", 3.774, 1.955, 19.43], ["Si", 2.061, 0.006, 19.268], ["Si", 5.487, 0.006, 19.267], ["Si", 1.946, 3.78, 19.429], ["Si", 5.601, 3.78, 19.43], ["Co", 1.864, 5.69, 20.633], ["Co", 5.683, 5.69, 20.633], ["Co", 1.864, 1.871, 20.635], ["Co", 5.683, 1.871, 20.635], ["Si", 5.686, 0.005, 22.01], ["Si", 1.861, 0.005, 22.01], ["Si", 5.675, 3.781, 22.019], ["Si", 1.872, 3.781, 22.019], ["Si", -0.002, 1.869, 22.009], ["Si", 3.774, 1.879, 22.017], ["Si", -0.002, 5.693, 22.008], ["Si", 3.774, 5.682, 22.016], ["Co", -0.002, 0.005, 23.356], ["Co", 3.774, 0.005, 23.311], ["Co", -0.002, 3.781, 23.312], ["Co", 3.774, 3.781, 23.291], ["Si", 3.774, 1.899, 24.638], ["Si", -0.002, 1.903, 24.643], ["Si", 3.774, 5.663, 24.638], ["Si", -0.002, 5.659, 24.643], ["Si", 5.656, 3.781, 24.636], ["Si", 1.892, 3.781, 24.636], ["Si", 5.651, 0.005, 24.641], ["Si", 1.896, 0.005, 24.641]]}, "run_times": ["r²SCAN relaxation of a bulk crystal, in our DFT code, 2 runs (1 to 3 atoms): 7 to 8 s each on 16 vCPUs (AMD EPYC).", "r²SCAN relaxation of the bulk crystals on their common plane lattice, in our DFT code (1 atoms): 30 s on 16 vCPUs (AMD EPYC).", "search for the stack's forms with the learned potentials PET-MAD-XS and PET-MAD, 4 runs (111 atoms): 685 to 1,190 s each on 16 vCPUs (AMD EPYC).", "r²SCAN relaxation of the stack, in our DFT code, 8 runs (109 to 111 atoms): 14 to 92 s each on one H200.", "r²SCAN single point of a strained bulk crystal, in our DFT code (1 atoms): 31 s on 16 vCPUs (AMD EPYC).", "r²SCAN single point, in our DFT code, 5 runs (48 to 111 atoms): 25 to 127 s each on one H200.", "r²SCAN relaxation of one of the parted halves, in our DFT code, 3 runs (48 to 63 atoms): 8 to 14 s each on one H200.", "PBEsol relaxation of a bulk crystal, in our DFT code, 2 runs (1 to 3 atoms): 10 to 15 s each on 16 vCPUs (AMD EPYC, Intel Xeon).", "PBEsol single point, in our DFT code, 3 runs (48 to 111 atoms): 12 to 23 s each on one H200.", "RPBE relaxation of a bulk crystal, in our DFT code, 2 runs (1 to 3 atoms): 10 to 13 s each on 16 vCPUs (AMD EPYC).", "RPBE single point, in our DFT code, 3 runs (48 to 111 atoms): 14 to 55 s each on one H200.", "r²SCAN transmission in our DFT code (204 atoms): 71 s on one H200.", "PBEsol transmission in our DFT code (204 atoms): 53 s on one H200.", "LAK transmission in our DFT code (204 atoms): 82 s on one H200."]}